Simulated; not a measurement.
{"step": "Ge• + H₂O → Ge–OH + H", "site": "a dangling bond on Ge, backed by two Si and one Ge", "place": "0.9 Å into the Si₀.₅Ge₀.₅ from interface 1, relaxed Si₀.₅Ge₀.₅(001) under SiO₂", "stack": "SiO₂ on relaxed Si₀.₅Ge₀.₅(001)", "series": ["a molecule that passivates one dangling bond and frees an H atom (at H106, a dangling bond on Ge, backed by two Si and one Ge) in a stack of SiO₂ on relaxed Si₀.₅Ge₀.₅(001), by the molecule", "the step X• + H₂O → X–OH + H (X is the site's own atom), at the dangling bonds in a stack of SiO₂ on relaxed Si₀.₅Ge₀.₅(001)", "X• + H₂O → X–OH + H (X is the site's own atom), at the dangling bond that H106 leaves in a stack of SiO₂ on relaxed Si₀.₇₅Ge₀.₂₅(001), and in stacks of the same bonding, by the channel's share of Ge"], "model": "The clean cell has 212 atoms and is 11.1 × 11.1 Å in the plane. It repeats 18 Å of Si₀.₅Ge₀.₅ and 12 Å of amorphous SiO₂, with no vacuum. In the plane the Si₀.₅Ge₀.₅ has r²SCAN's lattice constant (a = 5.550 Å). The alloy is ordered, but its atoms that bond to the film's anions are all Si, and those that bear H are Ge. Its band edges are those of a 16-atom cell, which in r²SCAN lay within 0.06 eV (about 10% of the gap) of the mean of six random 64-atom ones. The film is one small, fully bonded network of about 2.2 g/cm³, which stands in for the glass. The channel's atoms with one, two and three bonds to O number 5, 2 and 1 at interface 1, and 4, 3 and 2 at interface 2. The cell is one of 48 networks that were annealed by switching bonds under a model of springs, with four H atoms on chosen sorts of site. The learned potential PET-MAD relaxed the lowest, and r²SCAN chose among eight for a low energy, a clean gap, a small field in the channel and a usual density. The cell was aged until 47 anneals and pushes with PET-MAD proposed nothing that r²SCAN put 0.01 eV lower. r²SCAN then relaxed its atoms and its period. A real interface has many local structures, and this is only one.", "method": "Plane-wave PAW DFT in our DFT code, with waves that fade out about a cutoff of 510 eV and end at 561, the one k-point (¼, ¼, ¼) and 0.01 eV of Gaussian smearing. A model of springs sketched routes for this step, with its possible partners and the sides from which they meet. A learned potential followed those, and proposed 4 routes. The meta-GGA r²SCAN took a single point at each one's top, and relaxed the ends of each, with all atoms free in a fixed lattice. It ran a climbing-image nudged elastic band of five inner images on 2 of them, and the one with about the lowest top is given, with a preference for the named bonds and for low ends. The screened hybrid HSE06 then relaxed that route's ends and band again. The values in the double range-separated hybrid HISS and the long-range corrected hybrid LC-ωPBE are single points on HSE06's structures. The values in r²SCAN+rVV10 and the GGA RPBE are single points on r²SCAN's structures. The periodic images of each stage's fitted dipole are removed by this study's own model of layered dielectrics. Every functional's start, top and end were solved with a search for lower electronic states. This is one step at one site of one model, and another mechanism can be lower. The energies have no vibrations, tunnelling or temperature.", "known_errors": "Against 10 measured activation energies of H₂'s reaction with dangling bonds and of the H's loss, with zero-point terms, HSE06 was 0.35 eV off on average (16% of their size). That missed our marks, but beat predicting no change between like cases. The others' mean misses were: HISS 0.36 eV (17%), r²SCAN 0.39 eV (18%). At the Si and Ge of a channel, its barriers counted from H₂ in the gas were on average 0.33 eV too low (21%), and its energies to free an H atom 0.48 eV too high (18%). Some of the measured barriers count from H₂ dissolved in the oxide, which could move that first error by 0.1 eV (6%) either way. Those are all in Si, SiGe, SiC or SiO₂, and no other material's, passivant's or step's energy was checked. In 162 cases drawn at random, a wider search from another seed found a top over 0.1 eV lower in r²SCAN for 11, by up to 1.05 eV (65% of its barrier). In 124 cases, VASP's r²SCAN barrier on the same structures differed by 0.01 eV on average (0.9%). A site alone was relaxed once from the clean stack's structure, with no search for lower forms. ", "notes": ["In HSE06 and r²SCAN the H that is given off ends bonded to Si90, and not as a free atom.", "In r²SCAN another route's end, with the products placed otherwise, lies 0.32 eV under this one's, so the barrier from there is that much higher."], "conventions": "The reaction energy is the end's less the start's. Each is this route's own local minimum, with the reactants or the products side by side, and their lowest form can lie well under it. Atoms keep their numbers in the clean stack, but for added ones and the site's own H, which follow those, and z runs across the layers. Each near atom is given in one periodic image, so a bond may cross the cell's edge. An IAO charge is an atom's charge in our DFT code's intrinsic atomic orbitals.", "bonds_in_HSE06": {"broken": ["O213–H215"], "formed": ["Si90–H215", "Ge102–O213"]}, "barrier_eV": {"HSE06": 1.04, "HISS": 1.23, "LC-ωPBE": 1.25, "r²SCAN": 0.94, "r²SCAN+rVV10": 0.92, "RPBE": 0.87}, "reverse_barrier_eV": {"HSE06": 0.42, "HISS": 0.52, "LC-ωPBE": 0.56, "r²SCAN": 0.44, "r²SCAN+rVV10": 0.43, "RPBE": 0.36}, "reaction_energy_eV": {"HSE06": 0.62, "HISS": 0.71, "LC-ωPBE": 0.69, "r²SCAN": 0.49, "r²SCAN+rVV10": 0.49, "RPBE": 0.51}, "eV over the neutral dangling bond alone and H₂O in the gas": {"start": {"HSE06": 0.04, "HISS": -0.03, "LC-ωPBE": 0.02, "r²SCAN": -0.15, "r²SCAN+rVV10": -0.35, "RPBE": 0.41}, "top": {"HSE06": 1.08, "HISS": 1.2, "LC-ωPBE": 1.27, "r²SCAN": 0.78, "r²SCAN+rVV10": 0.58, "RPBE": 1.29}, "end": {"HSE06": 0.66, "HISS": 0.68, "LC-ωPBE": 0.71, "r²SCAN": 0.34, "r²SCAN+rVV10": 0.15, "RPBE": 0.92}}, "agreement_of_the_functionals": {"spread_of_the_barrier": "0.38 eV, or 37% of HSE06's barrier", "all_give_the_reaction_energy_one_sign": true}, "paths": {"HSE06": {"distance_along_it_angstrom": [0.0, 1.83, 3.74, 5.05, 7.24, 9.02, 9.93], "uncorrected_energy_eV": [0.0, 0.18, 0.29, 0.12, 0.35, 1.05, 0.62], "lengths_angstrom": {"Si90–H215": [5.99, 4.8, 3.92, 4.16, 3.12, 1.84, 1.53], "Ge102–O213": [3.3, 2.73, 2.44, 2.52, 2.52, 1.88, 1.79], "O213–H215": [0.96, 0.96, 0.97, 0.96, 0.96, 1.32, 2.34]}}, "r²SCAN": {"distance_along_it_angstrom": [0.0, 1.56, 2.97, 4.33, 5.5, 6.85, 7.79], "uncorrected_energy_eV": [0.0, 0.1, 0.27, 0.38, 0.4, 0.94, 0.49], "lengths_angstrom": {"Si90–H215": [6.11, 5.34, 4.5, 3.44, 2.87, 1.86, 1.53], "Ge102–O213": [3.36, 2.65, 2.41, 2.37, 2.5, 1.89, 1.8], "O213–H215": [0.96, 0.97, 0.96, 0.97, 0.97, 1.31, 2.36]}}}, "hydrogen's_vibrations_in_r²SCAN": {"moving_atoms_with_all_others_held": ["H215"], "harmonic_modes_per_cm": {"start": [516, 1116, 3686], "top": ["1111i", 790, 977], "end": [565, 618, 1873]}, "zero_point_energy_to_add_eV": {"barrier": {"H": -0.22, "D": -0.156}, "reverse_barrier": {"H": -0.08, "D": -0.057}, "reaction_energy": {"H": -0.14, "D": -0.099}}}, "rates": {"about": "Estimates as (kT/h) exp(−barrier/kT), with any zero-point term above, and with no entropy or tunnelling. They are for atoms that already lie as at that end, so the supply of a reactant isn't in them. A barrier under 0.15 eV has none, nor has a path with no top between its ends, or an end that is held or that lies over a dip. The isotope ratio is from the harmonic partition functions of the modes above. An error of 0.1 eV is a factor of 18 at 125 °C, and of 6 at 400 °C.", "forward at 125 °C": {"log10_per_second": {"HSE06": 2.5, "HISS": 0.1, "LC-ωPBE": -0.1, "r²SCAN": 3.8, "r²SCAN+rVV10": 4.1, "RPBE": 4.7}, "spread_in_decades": 4.8, "rate_over_that_with_D_for_every_moving_H": 6.8}, "forward at 400 °C": {"log10_per_second": {"HSE06": 7.0, "HISS": 5.6, "LC-ωPBE": 5.4, "r²SCAN": 7.8, "r²SCAN+rVV10": 7.9, "RPBE": 8.3}, "spread_in_decades": 2.9, "rate_over_that_with_D_for_every_moving_H": 3.2}, "reverse at 125 °C": {"log10_per_second": {"HSE06": 8.6, "HISS": 7.3, "LC-ωPBE": 6.8, "r²SCAN": 8.4, "r²SCAN+rVV10": 8.5, "RPBE": 9.4}, "spread_in_decades": 2.6, "rate_over_that_with_D_for_every_moving_H": 2.2}, "reverse at 400 °C": {"log10_per_second": {"HSE06": 10.6, "HISS": 9.9, "LC-ωPBE": 9.6, "r²SCAN": 10.5, "r²SCAN+rVV10": 10.5, "RPBE": 11.1}, "spread_in_decades": 1.5, "rate_over_that_with_D_for_every_moving_H": 1.7}}, "electrons_in_HSE06": {"gap of Si₀.₅Ge₀.₅, eV": 0.93, "start": {"iao_charges": {"O213": -0.78, "H214": 0.39, "H215": 0.39, "Ge102": -0.11}, "hirshfeld_spins": {"Ge102": 0.58}, "localised orbitals over the valence edge of Si₀.₅Ge₀.₅": [{"eV": 0.9, "spin": "down", "filling": 0.0, "largest_shares": {"Ge102": 0.39, "Si94": 0.07}}]}, "top": {"iao_charges": {"O213": -0.68, "H214": 0.41, "H215": 0.15, "Ge102": 0.28}, "hirshfeld_spins": {"H215": 0.12, "Si90": 0.12, "Si97": 0.11, "O213": 0.09}, "localised orbitals over the valence edge of Si₀.₅Ge₀.₅": [{"eV": 0.5, "spin": "up", "filling": 1.0, "largest_shares": {"H215": 0.15, "Ge82": 0.11, "Si97": 0.1, "Si90": 0.07}}]}, "end": {"iao_charges": {"O213": -0.79, "H214": 0.39, "H215": -0.08, "Ge102": 0.37}, "hirshfeld_spins": {"Ge82": 0.25, "H215": 0.1, "Si97": 0.1, "Si90": 0.09}, "localised orbitals over the valence edge of Si₀.₅Ge₀.₅": [{"eV": 0.56, "spin": "down", "filling": 0.0, "largest_shares": {"Ge82": 0.21, "H215": 0.11, "Si97": 0.09, "Si90": 0.07}}]}}, "ends_in_HSE06": {"start": [{"atom": "O213", "bonds_angstrom": {"H214": 0.96, "H215": 0.961}, "bond_angles_degrees": [104.1]}, {"atom": "H214", "bonds_angstrom": {"O213": 0.96}}, {"atom": "H215", "bonds_angstrom": {"O213": 0.961}}, {"atom": "Ge102", "bonds_angstrom": {"Si94": 2.403, "Si105": 2.404, "Ge91": 2.467}, "bond_angles_degrees": [107.0, 108.1, 117.3]}], "end": [{"atom": "O213", "bonds_angstrom": {"H214": 0.961, "Ge102": 1.792}, "bond_angles_degrees": [113.1]}, {"atom": "H214", "bonds_angstrom": {"O213": 0.961}}, {"atom": "H215", "bonds_angstrom": {"Si90": 1.533}}, {"atom": "Ge102", "bonds_angstrom": {"O213": 1.792, "Si105": 2.407, "Si94": 2.414, "Ge91": 2.516}, "bond_angles_degrees": [98.6, 106.0, 106.4, 113.0, 114.1, 118.8]}]}, "near_atoms_in_HSE06_angstrom": {"start": {"H215": [-2.29, -0.54, 3.25], "O213": [-1.8, 0.28, 3.37], "H214": [-0.94, 0.1, 2.99], "Si90": [1.73, -0.21, -1.19], "Si97": [0.91, -2.22, -0.11], "Ge102": [-2.39, 1.09, 0.23], "O155": [1.13, -0.05, 2.48], "Si81": [0.36, 1.25, -2.5], "O195": [0.72, -2.32, 1.56], "Ge91": [-1.04, 2.67, -1.09], "Si133": [1.34, 1.53, 2.48], "O158": [-0.11, 2.16, 2.28], "O189": [2.33, 1.99, 1.29], "Si98": [3.18, 1.15, 0.12], "Ge89": [-1.01, -2.96, -1.3], "Si117": [1.78, -1.52, 2.47], "Si94": [-3.87, -0.06, -1.27], "O212": [-3.82, -2.15, 1.03], "Si113": [-0.73, 3.58, 2.74], "Si105": [-3.39, 2.35, 2.02], "O178": [-2.42, -2.47, 3.27], "O188": [1.87, 1.91, 3.94], "O209": [-2.33, 3.45, 2.58], "Si141": [-3.32, -3.22, 2.13], "O150": [-4.18, 1.71, 3.28], "O143": [-4.5, 3.16, 1.18], "O198": [-0.23, -2.71, 4.99], "Si127": [-1.83, -2.83, 4.75], "O205": [-2.58, -1.94, 5.85]}, "top, those over 0.1 Å from the start": {"H215": [0.0, 0.0, 0.0], "O213": [-1.15, -0.12, 0.65], "H214": [-0.91, -0.13, 1.59], "Si90": [1.53, -0.19, -1.01], "Si97": [0.95, -2.36, -0.05], "Ge102": [-2.45, 1.16, 0.18], "O155": [1.09, -0.11, 2.59], "Si133": [1.28, 1.48, 2.6], "O158": [-0.21, 2.08, 2.5], "O189": [2.22, 1.98, 1.4], "Si98": [3.08, 1.16, 0.2], "O188": [1.86, 1.88, 4.04], "O205": [-2.45, -1.81, 5.82]}, "end, those over 0.1 Å from the start": {"H215": [0.54, 0.39, 0.02], "O213": [-1.52, -0.36, 0.86], "H214": [-1.0, -0.18, 1.64], "Si90": [1.57, -0.1, -1.0], "O155": [1.12, -0.09, 2.61], "Si133": [1.29, 1.49, 2.58], "O158": [-0.2, 2.08, 2.44], "O189": [2.28, 1.99, 1.4], "Si98": [3.16, 1.2, 0.21], "O212": [-3.9, -2.22, 1.02], "O205": [-2.45, -1.82, 5.82]}}, "other_routes_in_r²SCAN": ["Its top lies 0.11 eV over the given one's."], "run_times": ["r²SCAN relaxation in our DFT code (212 atoms): 49 s on 16 vCPUs (AMD EPYC).", "r²SCAN single point with a search for lower states in our DFT code, 5 runs (211 to 214 atoms): 142 to 337 s each on 16 vCPUs (AMD EPYC, Intel Xeon).", "sketches of the reaction's routes from a model of springs: 3 s on 2 vCPUs (AMD EPYC).", "searches for saddles and their ends with a learned potential, and not DFT (214 atoms): 108 s on one shared H100.", "r²SCAN single point in our DFT code, 4 runs (214 atoms): 63 to 362 s each on 16 vCPUs (AMD EPYC, Intel Xeon).", "r²SCAN relaxation of a reaction's end in our DFT code, 9 runs (211 to 214 atoms): 202 to 630 s each on 16 vCPUs (AMD EPYC, AMD EPYC 9755, Intel Xeon, Intel Xeon 6975P-C).", "r²SCAN elastic band in our DFT code, 2 runs (214 atoms): 2,687 to 6,534 s each on 32 vCPUs (Intel Xeon).", "HSE06 relaxation in our DFT code (212 atoms): 384 s on 16 vCPUs (AMD EPYC).", "HSE06 single point with a search for lower states in our DFT code, 4 runs (212 to 214 atoms): 36 to 38 s each on one H100.", "HSE06 relaxation of a reaction's end in our DFT code, 2 runs (214 atoms): 1,280 to 1,953 s each on 16 vCPUs (Intel Xeon).", "HSE06 elastic band in our DFT code (214 atoms): 373 s on one H100.", "HSE06 relaxation of a reaction's end in our DFT code (211 atoms): 19 s on one H200.", "HSE06 single point with a search for lower states in our DFT code (211 atoms): 31 s on one H200.", "HISS single point with a search for lower states in our DFT code, 3 runs (214 atoms): 48 to 50 s each on one H100.", "HISS single point with a search for lower states in our DFT code, 2 runs (211 to 212 atoms): 56 to 61 s each on one H200.", "RPBE single point with a search for lower states in our DFT code, 5 runs (211 to 214 atoms): 116 to 232 s each on 16 vCPUs (AMD EPYC, Intel Xeon).", "r²SCAN+rVV10 single point with a search for lower states in our DFT code, 5 runs (211 to 214 atoms): 106 to 514 s each on 16 vCPUs (AMD EPYC, Intel Xeon).", "LC-ωPBE single point with a search for lower states in our DFT code, 3 runs (214 atoms): 72 to 76 s each on one H100.", "LC-ωPBE single point with a search for lower states in our DFT code, 2 runs (211 to 212 atoms): 64 to 68 s each on one H200.", "r²SCAN displacements of hydrogen in our DFT code, 3 runs (214 atoms): 377 to 685 s each on 16 vCPUs (AMD EPYC 9755, Intel Xeon)."]}